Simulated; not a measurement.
{"formula": "NbFeGe", "space_group": "Pnma", "property": "magnetic ground state among collinear orders", "method": {"name": "r²SCAN", "program": "dft", "known_error": "On metals of V to Ni other than oxides and halides in our tests, it told rightly whether a magnet has a net moment or is an antiferromagnet in 82 of 96, made strong magnets' net moments 14% too large on average, and gave moments to 13 of 22 that have no magnetic order. Its competing phases and elements may have used any of our builds. Put on one zero, their energies agreed within 0.13 meV per atom in nine of ten, but about one magnetic run in fifty ended in another state."}, "notes": ["The moments are spins alone, and a site's is that within a sphere whose radius is about 0.4 of its atom's shortest bond.", "r²SCAN puts the magnetic metals Cr, Fe and Co too low in energy beside many of their compounds, so one that has been made can seem unstable, most of all where that element is among its competing phases.", "Plain r²SCAN's moments in the antiferromagnetic metals that we tested were about right where the measured ones are large, but 1 to 2 μB too high where those are about 2 μB or less. Plain r²SCAN also gives moments, small or large, to many metals that have no magnetic order."], "caution": "Some of these results are doubtful; see the notes after them.", "structure": {"cell": {"a": 6.439, "b": 3.583, "c": 7.673}, "sites": [["Nb", "4c", 0.0393, 0.25, 0.1642], ["Fe", "4c", 0.1325, 0.25, 0.5596], ["Ge", "4c", 0.2604, 0.25, 0.8637]], "relaxed_in": "r²SCAN", "starting_structure": "a calculated one from the Open Quantum Materials Database"}, "values": {"magnetic_order": "antiferromagnetic", "kind_of_order_is_decided_in_this_method": true, "net_moment_μB_per_formula_unit": 0.0, "site_moments_μB": {"Nb": [0.03, -0.03], "Fe": [2.62, -2.62]}, "list_of_orders": [{"order": "the ground state's order (spins opposed in none of the Fe–Fe pairs at 2.62 Å, all at 4.41 Å, all at 5.68 Å and half at 5.70 Å)", "energy_meV_per_magnetic_atom": -31}, {"order": "spins opposed in none of the Fe–Fe pairs at 2.62 Å, half at 4.41 Å, half at 5.68 Å and 1/4 at 5.70 Å", "energy_meV_per_magnetic_atom": -17.0}, {"order": "parallel spins", "energy_meV_per_magnetic_atom": 0}, {"order": "spins opposed in half of the Fe–Fe pairs at 2.62 Å, none at 4.41 Å, all at 5.68 Å and 3/4 at 5.70 Å", "energy_meV_per_magnetic_atom": 78}, {"order": "spins opposed in all of the Fe–Fe pairs at 2.62 Å, all at 4.41 Å, all at 5.68 Å and all at 5.70 Å", "energy_meV_per_magnetic_atom": 154}]}, "ground_state": {"method": "r²SCAN", "program": "dft", "energy_above_hull_meV_per_atom": 10}, "notes_on_the_results": {"notes": ["By their coarse meshes of k-points, the list's energies can be several meV off.", "The crystal lies 10 meV per atom above another structure of this formula, one from our own calculations in space group P4/nmm.", "Spins are parallel out to 3.58 Å, and opposed in all of the Fe–Fe pairs at 4.35 Å and in all at 4.50 Å. The spins form (100) layers 1.5 to 1.7 Å apart, two up and two down.", "This is the lowest state found from 18 collinear starts. The list's distances and energies, per Fe, are from rougher runs with fewer k-points, on the structure relaxed from parallel spins. With the two compared states relaxed and with the full k-points, this state lies 37 meV per Fe below parallel spins. The list leaves out further states, from +92 up."]}}